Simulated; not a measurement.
{"material": "amorphous SiO₂/largely crystalline HfO₂ with an oxide layer of 75% Sr and 25% Sn", "family": "dipole layers between amorphous silica and largely crystalline hafnia", "design": {"dopant": "Sr", "codopant": "Sn", "share": 25}, "added_cations_1e14_per_cm2": {"Sn": 1.81, "Sr": 5.44}, "method": "Learned potentials made this structure. NEP89 quenched the two films, and PET-MAD relaxed them, and then, with every mass set to 25 u, melted the middle of the stack at 5000 K, held it at 3200 K for 4.5 ps, cooled it to 1400 K in 9 ps and then to 100 K, and relaxed it. r²SCAN at 500 eV (PAW, Γ point, dipole correction) then relaxed it for up to 12 steps, towards 0.12 eV/Å. Atoms tagged 0 stayed where the potentials put them, and those tagged 2 moved as one body. The undoped stacks' and crystalline oxides' values were calculated beforehand in the DFT code, with the same PAW files. A threshold shift is the vacuum step of a blank, which is the same stack with a layer of HfO₂, less this stack's.", "check_against_measurements": "This method missed its check: for six elements, differences between mean shifts were 0.32 V off, where 0.25 was allowed and predicting no change gives 0.44. That supports a large change's direction, and not its size. The other quantities are unchecked. No measured shift was compared for Sn. Measured with Sr alone, in other stacks: the most negative of five caps of unknown dose (Kirsch et al., Applied Physics Letters, 2008), whose shifts were 0.25 to 0.6 V in size (Sivasubramani et al., VLSI Symposium 2007).", "limits": "There is no silicon channel, gate metal or fixed charge, and the layer was put at the interface by hand. The potentials have no explicit long-range electrostatics. PET-MAD's energies favour large dipoles more than r²SCAN's do, so it probably exaggerates differences between layers. The slab's free faces can set its gap. The melt's height is fixed by an assumed volume for each oxide, which the added thickness mostly repeats.", "note": "This is one small glass. Its step scatters from glass to glass by 0.6 to 1.2 V, depending on the layer, so only the mean of many is a prediction. A state's shares are as the DFT code divides it among the atoms, and another division would give other shares.", "zero_of_the_shifts": "The blank only adds HfO₂ to HfO₂, which should shift nothing, yet its vacuum step lies 0.26 ± 0.05 V from that of the stack with no layer, for an unknown cause. So the zero of these shifts is unsure by about that much, and those from the blank were mostly more negative than the measured ones.", "threshold_shift_of_all_cells_V": {"mean": -0.89, "standard_error": 0.088, "cells": 121, "mean_from_the_stack_with_no_layer": -0.623}, "r2SCAN": {"vacuum_step_hafnia_less_silica_eV": 0.059, "slab_gap_eV": 3.269, "highest_filled_state_shares": {"Si": 0.0, "O": 0.95, "Hf": 0.05, "Sr": 0.0, "Sn": 0.0}, "lowest_empty_state_shares": {"Si": 0.07, "O": 0.63, "Hf": 0.01, "Sr": 0.04, "Sn": 0.26}, "threshold_shift_V": -1.587, "largest_force_left_eV_per_angstrom": 0.079, "dopants": {"Sn": {"effective_coordination_number": 4.34, "oxygen_bond_angstrom": 1.984, "share_of_its_oxygens_on_Si": 0.44, "share_of_its_oxygens_on_Hf": 0.44}, "Sr": {"effective_coordination_number": 5.41, "oxygen_bond_angstrom": 2.538, "share_of_its_oxygens_on_Si": 0.42, "share_of_its_oxygens_on_Hf": 0.77}}, "Si_O_Si_bridges": 40, "oxygens_on_one_Si": 16, "O_O_bonds": 0}, "structure_from_the_learned_potentials": {"cell_angstrom": [10.5, 10.5, 29.0], "elements": "Si O O O O O O O O O Si O Si O O Si Si Si O O O O Si O O O O O Si O O Si O O O Si Si O O O O O O O O Si O Si O O Si Si Si O Si Si Si Si O O Si O O Si O O O Si O O Si O O O Hf Hf Hf O O Hf Hf O O O O Hf O O O Hf O O Hf O O O Hf O O Hf Hf Hf O Hf O O O O Hf O Hf O O O Hf Hf O O O O Hf O Hf O Hf O O O O Hf O O O O O O O Hf O O O O Hf Hf Sr O Sr O O Sr O O Sn Sr O O O O O Sr Sn Sr", "tags": "101111111000101100001001001001001111110001001000101111111000110011000111211211111111222211121212121221211221222221112122212122121222112111211222111111111111111111", "positions_angstrom": [[8.386, 4.165, 12.168], [1.604, 3.578, 8.522], [9.14, 1.551, 9.508], [9.421, 3.742, 10.948], [7.321, 2.89, 12.216], [7.941, 9.779, 9.823], [7.042, 0.202, 12.237], [7.579, 5.561, 11.808], [5.285, 10.163, 10.544], [5.848, 6.997, 8.885], [1.526, 3.075, 6.989], [8.261, 9.441, 5.258], [7.908, 1.474, 12.784], [1.726, 1.472, 6.924], [9.529, 7.305, 12.037], [2.055, 7.883, 16.672], [8.939, 3.014, 5.904], [4.393, 4.19, 6.931], [9.164, 0.213, 7.381], [5.529, 4.785, 5.873], [3.431, 1.64, 9.638], [5.599, 0.946, 6.087], [9.341, 0.075, 5.764], [7.0, 8.17, 11.598], [7.541, 5.536, 7.442], [2.897, 3.779, 6.326], [1.808, 8.067, 18.277], [0.413, 10.182, 5.502], [8.28, 0.438, 8.702], [1.836, 6.079, 12.158], [4.138, 5.215, 8.164], [7.196, 8.347, 5.89], [2.864, 3.924, 10.885], [6.38, 0.819, 17.895], [0.972, 7.813, 9.755], [9.89, 2.189, 10.788], [2.117, 8.603, 8.948], [3.689, 3.942, 17.496], [1.435, 9.415, 7.742], [3.192, 10.084, 5.854], [8.231, 4.339, 5.201], [9.425, 1.353, 12.138], [5.116, 2.912, 7.627], [6.744, 0.899, 8.416], [8.353, 6.86, 9.662], [7.1, 5.345, 5.883], [7.702, 2.66, 6.928], [7.386, 6.855, 8.386], [2.801, 9.642, 10.006], [7.171, 6.848, 5.203], [2.251, 2.807, 9.875], [4.308, 6.544, 9.02], [4.455, 4.51, 14.435], [5.241, 5.652, 15.378], [4.039, 0.103, 9.568], [8.145, 6.988, 11.265], [6.797, 9.7, 10.984], [1.708, 10.411, 6.485], [7.702, 8.119, 7.42], [9.097, 1.572, 5.112], [10.499, 4.704, 17.496], [9.081, 4.07, 17.975], [4.488, 10.1, 8.082], [6.295, 1.896, 7.225], [3.268, 7.61, 8.392], [0.993, 2.078, 10.6], [5.653, 8.899, 5.908], [4.717, 10.113, 6.473], [10.487, 3.394, 6.415], [2.952, 4.122, 14.908], [3.211, 5.331, 11.652], [3.946, 6.309, 10.576], [4.694, 5.913, 23.887], [1.14, 5.86, 20.288], [4.586, 5.883, 17.408], [6.133, 9.416, 22.361], [9.942, 2.04, 18.52], [0.862, 2.268, 20.262], [4.224, 5.134, 12.898], [7.401, 0.741, 19.788], [0.351, 7.564, 19.548], [8.585, 9.273, 15.788], [6.534, 9.347, 20.177], [6.29, 5.954, 20.233], [2.252, 5.915, 23.836], [0.882, 2.415, 22.355], [9.945, 9.415, 23.887], [5.018, 0.666, 22.069], [6.235, 4.162, 18.064], [4.98, 2.539, 18.337], [1.089, 9.431, 20.266], [10.267, 7.665, 22.073], [4.474, 9.895, 17.187], [5.019, 7.664, 22.074], [3.421, 2.471, 19.66], [10.268, 4.166, 22.071], [9.119, 7.571, 16.767], [2.252, 2.416, 23.829], [9.104, 0.329, 18.966], [8.798, 4.164, 23.464], [6.136, 2.415, 22.366], [7.672, 4.379, 19.657], [9.945, 5.915, 23.887], [7.486, 7.498, 19.594], [3.738, 5.74, 19.278], [5.018, 4.164, 22.073], [2.294, 0.663, 21.874], [8.946, 1.741, 16.714], [0.883, 5.916, 22.361], [2.252, 9.419, 23.834], [3.546, 4.163, 23.461], [7.503, 2.418, 23.843], [7.546, 4.161, 21.88], [7.298, 7.057, 17.623], [2.488, 4.311, 19.756], [2.233, 2.83, 16.359], [7.546, 0.67, 21.88], [3.796, 10.328, 19.022], [7.545, 7.665, 21.879], [4.693, 9.414, 23.885], [3.546, 0.663, 23.459], [6.095, 2.358, 20.151], [6.132, 5.914, 22.363], [1.139, 3.903, 18.321], [3.547, 7.663, 23.463], [7.503, 9.418, 23.834], [9.209, 8.333, 18.788], [2.296, 4.167, 21.875], [2.047, 1.564, 14.928], [8.797, 7.664, 23.463], [9.946, 2.414, 23.884], [10.267, 0.664, 22.069], [0.624, 7.938, 15.869], [1.29, 1.268, 17.845], [4.694, 2.412, 23.888], [0.386, 4.072, 16.052], [2.87, 6.504, 16.465], [2.104, 0.739, 19.661], [7.503, 5.916, 23.836], [8.625, 6.357, 15.338], [8.844, 6.017, 19.943], [2.295, 7.665, 21.879], [0.883, 9.415, 22.359], [8.798, 0.664, 23.464], [6.602, 7.631, 14.749], [5.836, 10.013, 15.571], [3.778, 8.049, 19.941], [10.491, 6.281, 17.733], [4.033, 1.49, 16.782], [7.798, 3.918, 15.58], [5.438, 3.242, 14.465], [1.35, 9.103, 13.029], [0.925, 7.851, 11.699], [4.316, 1.176, 14.238], [9.152, 4.264, 13.542], [8.558, 2.567, 19.927], [4.818, 7.944, 17.7], [7.822, 1.41, 14.378], [2.873, 9.238, 16.162], [0.472, 5.672, 14.306], [7.575, 0.43, 16.173], [0.536, 10.27, 14.923]]}, "structure_after_r2SCAN": {"cell_angstrom": [10.5, 10.5, 29.0], "elements": "Si O O O O O O O O O Si O Si O O Si Si Si O O O O Si O O O O O Si O O Si O O O Si Si O O O O O O O O Si O Si O O Si Si Si O Si Si Si Si O O Si O O Si O O O Si O O Si O O O Hf Hf Hf O O Hf Hf O O O O Hf O O O Hf O O Hf O O O Hf O O Hf Hf Hf O Hf O O O O Hf O Hf O O O Hf Hf O O O O Hf O Hf O Hf O O O O Hf O O O O O O O Hf O O O O Hf Hf Sr O Sr O O Sr O O Sn Sr O O O O O Sr Sn Sr", "tags": "101111111000101100001001001001001111110001001000101111111000110011000111211211111111222211121212121221211221222221112122212122121222112111211222111111111111111111", "positions_angstrom": [[8.252, 4.107, 12.072], [1.604, 3.578, 8.522], [9.139, 1.543, 9.507], [9.416, 3.721, 10.956], [7.255, 2.784, 12.03], [7.938, 9.74, 9.766], [7.093, 0.096, 12.175], [7.44, 5.46, 11.61], [5.277, 10.13, 10.516], [5.848, 6.997, 8.885], [1.526, 3.075, 6.989], [8.261, 9.441, 5.258], [7.852, 1.425, 12.704], [1.726, 1.472, 6.924], [9.44, 7.164, 12.018], [1.722, 7.992, 16.531], [8.939, 3.014, 5.904], [4.393, 4.19, 6.931], [9.164, 0.213, 7.381], [5.529, 4.785, 5.873], [3.416, 1.622, 9.651], [5.599, 0.946, 6.087], [9.341, 0.075, 5.764], [6.935, 8.093, 11.477], [7.541, 5.536, 7.442], [2.897, 3.779, 6.326], [1.502, 8.162, 18.144], [0.413, 10.182, 5.502], [8.28, 0.438, 8.702], [1.725, 6.049, 12.102], [4.138, 5.215, 8.164], [7.196, 8.347, 5.89], [2.835, 3.908, 10.878], [5.964, 0.868, 17.816], [0.96, 7.759, 9.682], [9.882, 2.173, 10.799], [2.116, 8.582, 8.934], [3.162, 4.017, 17.554], [1.435, 9.415, 7.742], [3.192, 10.084, 5.854], [8.231, 4.339, 5.201], [9.417, 1.333, 12.14], [5.116, 2.912, 7.627], [6.744, 0.899, 8.416], [8.385, 6.844, 9.624], [7.1, 5.345, 5.883], [7.702, 2.66, 6.928], [7.386, 6.855, 8.386], [2.79, 9.62, 9.998], [7.171, 6.848, 5.203], [2.234, 2.792, 9.874], [4.304, 6.542, 9.026], [4.311, 4.434, 14.404], [4.953, 5.575, 15.417], [4.028, 0.084, 9.569], [8.057, 6.904, 11.215], [6.787, 9.634, 10.926], [1.708, 10.411, 6.485], [7.702, 8.119, 7.42], [9.097, 1.572, 5.112], [10.115, 4.813, 17.415], [8.663, 4.227, 17.846], [4.488, 10.1, 8.082], [6.295, 1.896, 7.225], [3.287, 7.618, 8.37], [0.985, 2.05, 10.596], [5.653, 8.899, 5.908], [4.717, 10.113, 6.473], [10.487, 3.394, 6.415], [2.87, 3.847, 14.839], [3.124, 5.332, 11.637], [3.89, 6.304, 10.566], [4.328, 5.986, 23.794], [0.772, 5.927, 20.196], [4.118, 5.89, 17.362], [5.766, 9.489, 22.267], [9.537, 2.164, 18.462], [0.456, 2.313, 20.181], [4.088, 5.144, 12.91], [7.019, 0.815, 19.697], [0.068, 7.655, 19.453], [8.216, 9.401, 15.782], [6.16, 9.419, 20.078], [5.913, 6.066, 20.114], [1.886, 5.988, 23.743], [0.516, 2.488, 22.262], [9.578, 9.488, 23.794], [4.652, 0.739, 21.976], [5.759, 4.245, 17.999], [4.564, 2.595, 18.3], [0.763, 9.511, 20.166], [9.9, 7.738, 21.979], [4.112, 9.989, 17.086], [4.653, 7.737, 21.981], [3.023, 2.532, 19.633], [9.902, 4.239, 21.978], [8.822, 7.709, 16.715], [1.886, 2.488, 23.735], [8.725, 0.426, 18.88], [8.432, 4.236, 23.371], [5.769, 2.488, 22.272], [7.268, 4.482, 19.559], [9.578, 5.987, 23.794], [7.156, 7.596, 19.519], [3.321, 5.873, 19.228], [4.652, 4.237, 21.98], [1.927, 0.736, 21.78], [8.442, 1.934, 16.711], [0.517, 5.989, 22.268], [1.886, 9.492, 23.741], [3.18, 4.235, 23.368], [7.137, 2.49, 23.75], [7.18, 4.233, 21.787], [6.969, 7.244, 17.524], [2.089, 4.387, 19.649], [1.791, 2.801, 16.319], [7.179, 0.743, 21.787], [3.423, 10.43, 18.903], [7.179, 7.738, 21.786], [4.327, 9.487, 23.791], [3.18, 0.736, 23.366], [5.7, 2.417, 20.058], [5.766, 5.986, 22.27], [0.651, 3.955, 18.304], [3.181, 7.736, 23.369], [7.136, 9.491, 23.741], [8.903, 8.413, 18.751], [1.93, 4.239, 21.782], [1.501, 1.589, 14.869], [8.431, 7.737, 23.37], [9.58, 2.486, 23.791], [9.9, 0.737, 21.976], [0.275, 8.078, 15.754], [0.91, 1.376, 17.765], [4.327, 2.485, 23.794], [0.071, 4.2, 15.976], [2.48, 6.571, 16.287], [1.727, 0.82, 19.586], [7.137, 5.989, 23.743], [8.313, 6.484, 15.289], [8.462, 6.068, 19.842], [1.929, 7.737, 21.785], [0.517, 9.488, 22.266], [8.432, 0.737, 23.37], [6.119, 7.71, 15.118], [5.462, 10.182, 15.462], [3.462, 8.162, 19.852], [10.181, 6.386, 17.647], [3.621, 1.591, 16.688], [7.499, 4.02, 15.511], [5.358, 3.218, 14.352], [1.137, 9.13, 12.857], [0.804, 7.777, 11.612], [3.805, 1.362, 14.197], [8.883, 4.282, 13.499], [8.155, 2.67, 19.832], [4.452, 8.001, 17.508], [7.793, 1.371, 14.287], [2.561, 9.32, 16.003], [0.076, 5.83, 14.243], [7.197, 0.562, 16.088], [0.026, 10.322, 14.608]]}, "run_times": ["melt and quench of 2 cells with the learned potential PET-MAD, 64 runs (162 atoms): 2,131 to 4,715 s each on 4 vCPUs (AMD EPYC, Intel Xeon).", "r²SCAN relaxation, 127 runs (162 atoms): 116 to 2,075 s each on 16 vCPUs (AMD EPYC, Intel Xeon).", "HSE06 single point, 3 runs (162 atoms): 518 to 958 s each on 16 vCPUs (AMD EPYC)."]}